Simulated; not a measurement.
{"formula": "C5H5ClN2", "space_group": "P2_1/c", "property": "spin–orbit splittings at the band edges", "method": {"name": "r²SCAN with spin–orbit coupling", "program": "dft", "known_error": "In our tests on 11 semiconductors with no atom heavier than tellurium, r²SCAN's split-off energies were typically 5% under the measured ones (in Carrier and Wei, arXiv:cond-mat/0403409), while its gaps are usually too narrow, and its spin splittings have had only one test against measurement (Sakano et al., arXiv:1205.3005)."}, "notes": ["The bands, and so the gap, were made self-consistent with spin–orbit coupling, with no atom moved.", "The crystal has an inversion, which with time reversal keeps every level twofold, so no band's spins are split.", "Coordinates of k are in the reciprocal axes of the conventional cell.", "The remaining notes are on the crystal's structure and ground state.", "In a crystal of molecules, the gap in r²SCAN+rVV10 was typically 35 to 45% narrower than by G₀W₀ in our tests."], "values": {"r²SCAN_gap_without_the_coupling_eV": 3.1, "r²SCAN_gap_with_the_coupling_eV": 3.1, "valence_top_at": "zone-boundary point k = (0.5, 0, 0)", "conduction_bottom_at": "near k = (0.5, 0.46, 0)", "valence_spin_splitting_meV": 0, "valence_spin_splitting_coefficient_α_eV_Å": 0, "conduction_spin_splitting_meV": 0, "conduction_spin_splitting_coefficient_α_eV_Å": 0}, "structure": {"cell": {"a": 11.05, "b": 5.149, "c": 9.64, "beta": 89.87}, "sites": [["C", "4e", 0.1497, 0.2624, 0.2693], ["C", "4e", 0.1796, 0.5788, 0.9223], ["C", "4e", 0.2694, 0.2652, 0.2266], ["C", "4e", 0.3038, 0.5808, 0.886], ["C", "4e", 0.3485, 0.0895, 0.2888], ["H", "4e", 0.0466, 0.7098, 0.0523], ["H", "4e", 0.0846, 0.1012, 0.7266], ["H", "4e", 0.1854, 0.6257, 0.5637], ["H", "4e", 0.3015, 0.0971, 0.6502], ["H", "4e", 0.4439, 0.0867, 0.2628], ["N", "4e", 0.1056, 0.0971, 0.3637], ["N", "4e", 0.1314, 0.7469, 0.0141], ["Cl", "4e", 0.4001, 0.7066, 0.4711]], "relaxed_in": "r²SCAN+rVV10", "starting_structure": "a measured one from the Crystallography Open Database"}, "ground_state": {"method": "r²SCAN+rVV10", "program": "dft", "energy_above_hull_meV_per_atom": 277, "magnetic_order": "none"}, "notes_on_the_results": {"notes": ["Without the coupling, neither edge is a threefold level that lies clear of the other bands, so no split-off energy is given.", "The remaining notes are on the crystal's structure and ground state.", "Its volume ends 8% smaller than in the measured structure from which it began. The calculation leaves out thermal and zero-point expansion."]}, "run_times": {"this_property": ["r²SCAN single point (52 atoms, 16 k-points): 8 s on 4 vCPUs (AMD EPYC).", "r²SCAN single point (52 atoms, 72 k-points): 16 s on 16 vCPUs (AMD EPYC).", "r²SCAN single point with band energies, 3 runs (52 atoms, 16 k-points): from 11 s (bands at 34 k-points) to 24 s (bands at 57 k-points) on 16 vCPUs (AMD EPYC), summing to 51 s.", "r²SCAN+SOC single point with band energies (52 atoms, 16 k-points, with a search for the band edges over many further k-points): 24 s on 16 vCPUs (AMD EPYC).", "Together these used 25 vCPU-minutes."]}}